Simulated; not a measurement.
{"formula": "BaAlH5", "space_group": "Pna2_1", "property": "orbital make-up of the electronic states", "method": {"name": "r²SCAN, with Löwdin's projections of the states", "program": "our DFT code", "known_error": "In our tests on 61 crystals, our DFT code and VASP agreed within 0.05 eV on a centre and 1 point on a share nine times in ten, but another choice of orbitals often changes a share by 10 to 60% of itself, and typically moves a centre by 0.1 eV, or by 0.3 for an early metal's d and 0.7 for a metal's p."}, "notes": ["Our DFT code projects the states on free atoms' orbitals, made orthogonal by Löwdin's method, and our own script averages over energy, so counts and shares are approximate.", "A shell's centre is the mean energy of the middle 80% of its filled states, over all its element's atoms, and its marks are the means around their 10% and 90% points. Its count includes its share of the bonds, so a formally empty shell has one too.", "Energies are from the valence-band top, and states are counted down to −12 eV, or −17 for Ba 5p and Al 3p. A shell may have gaps between its marks, so its centre is a mean and needn't be a level. Weight in a distant band can pull a mark far out, and the centre too.", "The shares of the highest filled and the lowest empty state are means over any states that are degenerate with them. Those within 0.3 eV can differ, since a flatter band nearby can outweigh that state.", "The rest of the states lies in shells that aren't named, such as most elements' outer s, or in no orbital, as between the atoms. Most metals' empty p shells aren't projected on, so their neighbours' counts and shares take in part of that weight.", "The empty d shell of Ba is projected on for the shares, and not for the counts.", "The d shell of Ba is wide enough to take in part of the neighbours' states, so its weight in the filled states can be too high.", "These states are calculated without spin–orbit coupling, which would split Ba 5p.", "The remaining notes are on the crystal's structure and ground state.", "The gap in r²SCAN is typically 20 to 30% too narrow, by our tests."], "values": {"filled_shells": {"Ba 5p": {"electrons_per_atom": 6.0, "centre_eV": -12.35, "lower_mark_eV": -12.6, "upper_mark_eV": -11.2}, "Al 3p": {"electrons_per_atom": 2.1, "centre_eV": -3.4, "lower_mark_eV": -6.7, "upper_mark_eV": -2.1}, "H 1s": {"electrons_per_atom": 1.3, "centre_eV": -2.74, "lower_mark_eV": -6.1, "upper_mark_eV": -0.7}}, "shares_within_0.3_eV_of_the_valence_band_top_percent": {"H 1s": 90, "Ba 5d": 5, "Al 3p": 2, "the rest": 3}, "shares_within_0.3_eV_of_the_conduction_band_bottom_percent": {"Ba 5d": 68, "Al 3p": 12, "H 1s": 6, "the rest": 15}, "shares_of_the_highest_filled_state_percent": {"H 1s": 92, "Ba 5d": 4, "Al 3p": 1, "the rest": 3}, "shares_of_the_lowest_empty_state_percent": {"Ba 5d": 63, "Al 3p": 10, "H 1s": 3, "the rest": 24}}, "structure": {"cell": {"a": 9.171, "b": 7.039, "c": 5.084}, "sites": [["Ba", "4a", 0.1864, 0.1549, 0], ["Al", "4a", 0.0409, 0.6535, 0.0264], ["H", "4a", 0.0078, 0.5524, 0.3473], ["H", "4a", 0.0781, 0.7865, 0.7534], ["H", "4a", 0.0843, 0.8421, 0.2308], ["H", "4a", 0.1406, 0.3038, 0.5219], ["H", "4a", 0.2062, 0.5436, 0.0408]], "relaxed_in": "r²SCAN", "starting_structure": "a calculated one from the Materials Project"}, "ground_state": {"method": "r²SCAN", "program": "our DFT code", "energy_above_hull_meV_per_atom": 0, "magnetic_order": "none"}, "notes_on_the_results": {"notes": ["The highest energy at which Ba 5p holds most of the states is −12.14 eV, and the next band begins 3.95 eV above that."]}, "run_times": {"this_property": ["Our DFT code, r²SCAN single point with density of states, 2 runs (28 atoms, 60 k-points, 528-point k-mesh for the density of states): 39 to 48 s each on 16 vCPUs (AMD EPYC).", "Of these, the runs added for the analysis of the shells (methods run: r²SCAN) used 10 vCPU-minutes.", "Of these, the runs added for the analysis of the band edges (methods run: r²SCAN) used 13 vCPU-minutes.", "A calculation may also rest on runs that weren't added for it."]}}